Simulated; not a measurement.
{"material": "monolayer arsenene on Pt₃Sn(111)", "family": "contacts to monolayer semiconductors", "design": {"channel": "arsenene", "contact": "Pt3Sn", "face": null}, "system": "monolayer arsenene on Pt₃Sn(111)", "channel": "arsenene", "contact": "Pt₃Sn", "contact_structure": "L1₂", "contact_face": "(111)", "method": "One unstrained sheet on a slab of the contact, relaxed in r²SCAN+rVV10 by our DFT code, with 0.1 eV of Gaussian smearing, from a structure that the learned potential PET-MAD had chosen and relaxed. The free sheet's HSE06 band edges, with spin–orbit shifts from r²SCAN in VASP, are placed by the electrostatic potential at the sheet's innermost atoms. The values are the cells' weighted mean.", "check_against_measurements": {"summary": "Against published spectra of 18 monolayers on clean conductors (such as those of Bruix et al.), hole barriers were 0.20 eV off (root mean square, and 0.64 at worst), and the change from one channel to another 0.13 eV off, while three monolayer transistors' electron barriers (Xing et al. and Liu et al.) were 0.16 to 0.63 eV under the calculated ones. The change from one contact to another is much less sure: in those spectra it was 0.23 eV off, no better than predicting no change (0.20), and in devices, mostly of thicker flakes that were calculated as one sheet, it was 0.34 eV off against 0.42, a gain that rests on one laboratory's series, with only 5 of 14 large calculated changes measured at half their size or more. One more measured contact gave no result, as its relaxation didn't settle. A later comparison, with one spectrum each of MoSSe, WSSe, PtTe₂, phosphorene, arsenene and PbI₂ (such as that of Sakano et al.), was worse: their hole barriers were 0.38 eV off (0.73 for phosphorene), and a change of channel 0.41 eV, against 0.73 for predicting none. Beyond those, only the dichalcogenides of Mo and W, PtSe₂, InSe and GaSe were compared. The other properties, the metallic compounds and most of the other contacts weren't.", "properties": {"electron barrier": {"bar": "missed, with an error of 0.23 eV in a change of contact in spectra, against 0.20 for predicting no change, though it met the bar in devices and, over all the spectra, for a change of channel", "least_change_taken_as_resolved": "0.45 eV"}, "hole barrier": {"bar": "missed, with an error of 0.23 eV in a change of contact in spectra, against 0.20 for predicting no change, though it met the bar in devices and, over all the spectra, for a change of channel", "least_change_taken_as_resolved": "0.45 eV"}}, "failed": {"a barrier's change between two contacts, against spectra": "an error in a change of 0.23 eV, against a bar of 0.40 and 0.20 for predicting no change, though it beat that against devices"}}, "limits": "This is an ideal, clean and static contact to an undoped sheet, unlike a metal that is evaporated straight onto one. The free sheet's edges are moved rigidly, which leaves out the contact's screening of the gap and the mixing of their states. Barriers read from transistors can be far lower. Only pure Fe, Co and Ni have spin, and no charge density wave is looked for, though a contact's free top layer can relax into one. The sheet can shift one thin slab's work function by up to about 0.3 eV.", "caution": "Some of these results are doubtful; see the notes after them.", "definitions": "The electron barrier is the sheet's conduction edge less the Fermi level, and the hole barrier the Fermi level less its valence edge. The spacing is between the two facing planes of atoms. The work of separation parts the two without letting either relax.", "free_sheet": {"structure": "buckled honeycomb", "lattice_A": [3.559, 3.559], "ionisation_energy_eV": 5.683, "electron_affinity_eV": 3.578}, "values": {"electron_barrier_eV": 0.743, "hole_barrier_eV": 1.362, "work_function_of_slab_underside_eV": 5.0, "vacuum_level_change_on_adding_sheet_eV": -0.548, "rigid_work_of_separation_J_per_m2": 1.48, "spacing_between_outer_planes_A": 2.456}, "cells": [{"contact_thickness": "4 planes", "contact_strains": [-0.0411, -0.0411], "area_A2": 76.8, "weight": 0.5, "values": {"electron_barrier_eV": 0.738, "hole_barrier_eV": 1.367, "work_function_of_slab_underside_eV": 5.009, "vacuum_level_change_on_adding_sheet_eV": -0.558, "rigid_work_of_separation_J_per_m2": 1.501, "spacing_between_outer_planes_A": 2.452}, "largest_force_eV_per_A": 0.04, "structure_from_learned_potential": {"cell_A": [[-1.78, 9.248, 0.0], [-7.119, -6.165, 0.0], [0.0, 0.0, 25.864]], "symbols": ["As", "As", "As", "As", "As", "As", "As", "As", "As", "As", "As", "As", "As", "As", "Pt", "Pt", "Pt", "Pt", "Pt", "Pt", "Pt", "Pt", "Pt", "Sn", "Sn", "Sn", "Pt", "Pt", "Pt", "Pt", "Pt", "Pt", "Pt", "Pt", "Pt", "Sn", "Sn", "Sn", "Pt", "Pt", "Pt", "Pt", "Pt", "Pt", "Pt", "Pt", "Pt", "Sn", "Sn", "Sn", "Pt", "Pt", "Pt", "Pt", "Pt", "Pt", "Pt", "Pt", "Pt", "Sn", "Sn", "Sn"], "positions_A": [[-9.778, 1.163, 17.258], [-8.076, 2.312, 18.632], [-11.584, 4.54, 17.094], [-9.805, 5.28, 18.763], [-8.159, 4.375, 17.142], [-6.309, 5.378, 18.49], [-9.834, 7.455, 17.654], [-7.94, 8.51, 18.735], [-4.377, 4.388, 17.27], [-2.795, 5.421, 18.864], [-6.366, 7.393, 17.012], [-4.551, 8.504, 18.3], [-8.131, 10.481, 17.254], [-6.291, 11.554, 18.56], [-0.018, 0.035, 14.761], [-3.655, 4.161, 14.921], [-5.372, -1.034, 14.774], [-2.645, 6.703, 14.9], [-4.393, 1.493, 14.718], [-6.255, -3.613, 14.807], [-7.037, 1.078, 14.896], [-1.796, 2.107, 14.804], [-3.567, -3.01, 14.778], [-2.64, -0.519, 14.47], [-6.227, 3.61, 14.501], [-0.92, 4.649, 14.662], [-5.932, 2.055, 12.261], [-0.593, 3.082, 12.261], [-2.373, -2.055, 12.261], [-6.822, -0.514, 12.261], [-1.483, 0.514, 12.261], [-5.042, 4.624, 12.261], [-4.153, 0.0, 12.261], [-7.712, 4.11, 12.261], [-2.373, 5.138, 12.261], [-8.602, 1.541, 12.359], [-3.263, 2.569, 12.359], [-5.042, -2.569, 12.359], [-2.966, 1.028, 9.88], [-6.526, 5.138, 9.88], [-8.305, 0.0, 9.88], [-3.856, -1.541, 9.88], [-7.415, 2.569, 9.88], [-2.076, 3.596, 9.88], [-2.966, 8.22, 9.88], [-4.746, 3.082, 9.88], [-6.526, -2.055, 9.88], [-5.636, 0.514, 9.797], [-7.415, -4.624, 9.797], [-3.856, 5.651, 9.797], [-1.78, 9.248, 7.517], [-3.559, 4.11, 7.517], [-5.339, -1.028, 7.517], [-2.67, 6.679, 7.517], [-4.449, 1.541, 7.517], [-6.229, -3.596, 7.517], [-7.119, 1.028, 7.517], [-1.78, 2.055, 7.517], [-3.559, -3.082, 7.517], [-2.67, -0.514, 7.0], [-6.229, 3.596, 7.0], [-0.89, 4.624, 7.0]]}, "structure_after_dft": {"cell_A": [[-1.78, 9.248, 0.0], [-7.119, -6.165, 0.0], [0.0, 0.0, 25.864]], "symbols": ["As", "As", "As", "As", "As", "As", "As", "As", "As", "As", "As", "As", "As", "As", "Pt", "Pt", "Pt", "Pt", "Pt", "Pt", "Pt", "Pt", "Pt", "Sn", "Sn", "Sn", "Pt", "Pt", "Pt", "Pt", "Pt", "Pt", "Pt", "Pt", "Pt", "Sn", "Sn", "Sn", "Pt", "Pt", "Pt", "Pt", "Pt", "Pt", "Pt", "Pt", "Pt", "Sn", "Sn", "Sn", "Pt", "Pt", "Pt", "Pt", "Pt", "Pt", "Pt", "Pt", "Pt", "Sn", "Sn", "Sn"], "positions_A": [[-9.883, 1.157, 17.287], [-8.15, 2.309, 18.611], [-11.781, 4.551, 16.977], [-9.962, 5.28, 18.711], [-8.304, 4.351, 17.104], [-6.477, 5.37, 18.484], [-9.939, 7.475, 17.693], [-8.005, 8.48, 18.728], [-4.466, 4.405, 17.324], [-2.882, 5.442, 18.923], [-6.439, 7.336, 16.961], [-4.696, 8.523, 18.259], [-8.193, 10.479, 17.271], [-6.361, 11.555, 18.591], [0.004, 0.078, 14.812], [-3.662, 4.169, 14.944], [-5.391, -1.004, 14.772], [-2.653, 6.72, 14.905], [-4.396, 1.48, 14.851], [-6.256, -3.591, 14.831], [-7.048, 1.095, 14.876], [-1.786, 2.114, 14.75], [-3.559, -3.002, 14.896], [-2.628, -0.52, 14.467], [-6.219, 3.618, 14.501], [-0.944, 4.664, 14.749], [-5.932, 2.055, 12.25], [-0.593, 3.082, 12.25], [-2.373, -2.055, 12.25], [-6.822, -0.514, 12.25], [-1.483, 0.514, 12.25], [-5.042, 4.624, 12.25], [-4.153, 0.0, 12.25], [-7.712, 4.11, 12.25], [-2.373, 5.138, 12.25], [-8.602, 1.541, 12.4], [-3.263, 2.569, 12.4], [-5.042, -2.569, 12.4], [-2.966, 1.028, 9.886], [-6.526, 5.138, 9.886], [-8.305, 0.0, 9.886], [-3.856, -1.541, 9.886], [-7.415, 2.569, 9.886], [-2.076, 3.596, 9.886], [-2.966, 8.22, 9.886], [-4.746, 3.082, 9.886], [-6.526, -2.055, 9.886], [-5.636, 0.514, 9.756], [-7.415, -4.624, 9.756], [-3.856, 5.651, 9.756], [-1.78, 9.248, 7.487], [-3.559, 4.11, 7.487], [-5.339, -1.028, 7.487], [-2.67, 6.679, 7.487], [-4.449, 1.541, 7.487], [-6.229, -3.596, 7.487], [-7.119, 1.028, 7.487], [-1.78, 2.055, 7.487], [-3.559, -3.082, 7.487], [-2.67, -0.514, 7.1], [-6.229, 3.596, 7.1], [-0.89, 4.624, 7.1]]}}, {"contact_thickness": "5 planes", "contact_strains": [-0.0411, -0.0411], "area_A2": 76.8, "weight": 0.5, "values": {"electron_barrier_eV": 0.748, "hole_barrier_eV": 1.357, "work_function_of_slab_underside_eV": 4.991, "vacuum_level_change_on_adding_sheet_eV": -0.539, "rigid_work_of_separation_J_per_m2": 1.458, "spacing_between_outer_planes_A": 2.46}, "largest_force_eV_per_A": 0.032, "structure_from_learned_potential": {"cell_A": [[-1.78, 9.248, 0.0], [-7.119, -6.165, 0.0], [0.0, 0.0, 28.303]], "symbols": ["As", "As", "As", "As", "As", "As", "As", "As", "As", "As", "As", "As", "As", "As", "Pt", "Pt", "Pt", "Pt", "Pt", "Pt", "Pt", "Pt", "Pt", "Sn", "Sn", "Sn", "Pt", "Pt", "Pt", "Pt", "Pt", "Pt", "Pt", "Pt", "Pt", "Sn", "Sn", "Sn", "Pt", "Pt", "Pt", "Pt", "Pt", "Pt", "Pt", "Pt", "Pt", "Sn", "Sn", "Sn", "Pt", "Pt", "Pt", "Pt", "Pt", "Pt", "Pt", "Pt", "Pt", "Sn", "Sn", "Sn", "Pt", "Pt", "Pt", "Pt", "Pt", "Pt", "Pt", "Pt", "Pt", "Sn", "Sn", "Sn"], "positions_A": [[-6.234, -2.963, 19.7], [-4.534, -1.814, 21.079], [-8.048, 0.41, 19.524], [-6.265, 1.156, 21.196], [-4.614, 0.245, 19.585], [-2.765, 1.256, 20.932], [-6.289, 3.328, 20.082], [-4.397, 4.379, 21.171], [-0.833, 0.262, 19.715], [0.755, 1.294, 21.303], [-2.817, 3.267, 19.448], [-1.007, 4.378, 20.742], [-4.586, 6.359, 19.701], [-2.743, 7.425, 21.004], [-0.107, 0.043, 17.362], [-3.603, 4.102, 17.214], [-5.365, -0.993, 17.207], [-2.608, 6.615, 17.169], [-4.474, 1.519, 17.248], [-6.204, -3.581, 17.339], [-7.132, 1.084, 17.238], [-1.786, 2.13, 17.227], [-3.477, -3.027, 17.338], [-2.671, -0.502, 16.922], [-6.262, 3.62, 17.084], [-0.859, 4.614, 16.892], [-5.932, 2.055, 14.676], [-0.593, 3.082, 14.676], [-2.373, -2.055, 14.676], [-6.822, -0.514, 14.676], [-1.483, 0.514, 14.676], [-5.042, 4.624, 14.676], [-4.153, 0.0, 14.676], [-7.712, 4.11, 14.676], [-2.373, 5.138, 14.676], [-8.602, 1.541, 14.831], [-3.263, 2.569, 14.831], [-5.042, -2.569, 14.831], [-2.966, 1.028, 12.291], [-6.526, 5.138, 12.291], [-8.305, 0.0, 12.291], [-3.856, -1.541, 12.291], [-7.415, 2.569, 12.291], [-2.076, 3.596, 12.291], [-2.966, 8.22, 12.291], [-4.746, 3.082, 12.291], [-6.526, -2.055, 12.291], [-5.636, 0.514, 12.226], [-7.415, -4.624, 12.226], [-3.856, 5.651, 12.226], [-1.78, 9.248, 9.878], [-3.559, 4.11, 9.878], [-5.339, -1.028, 9.878], [-2.67, 6.679, 9.878], [-4.449, 1.541, 9.878], [-6.229, -3.596, 9.878], [-7.119, 1.028, 9.878], [-1.78, 2.055, 9.878], [-3.559, -3.082, 9.878], [-2.67, -0.514, 9.866], [-6.229, 3.596, 9.866], [-0.89, 4.624, 9.866], [-5.932, 2.055, 7.536], [-0.593, 3.082, 7.536], [-2.373, -2.055, 7.536], [-6.822, -0.514, 7.536], [-1.483, 0.514, 7.536], [-5.042, 4.624, 7.536], [-4.153, 0.0, 7.536], [-5.932, -5.138, 7.536], [-2.373, 5.138, 7.536], [-1.483, 7.706, 7.0], [-3.263, 2.569, 7.0], [-5.042, -2.569, 7.0]]}, "structure_after_dft": {"cell_A": [[-1.78, 9.248, 0.0], [-7.119, -6.165, 0.0], [0.0, 0.0, 28.303]], "symbols": ["As", "As", "As", "As", "As", "As", "As", "As", "As", "As", "As", "As", "As", "As", "Pt", "Pt", "Pt", "Pt", "Pt", "Pt", "Pt", "Pt", "Pt", "Sn", "Sn", "Sn", "Pt", "Pt", "Pt", "Pt", "Pt", "Pt", "Pt", "Pt", "Pt", "Sn", "Sn", "Sn", "Pt", "Pt", "Pt", "Pt", "Pt", "Pt", "Pt", "Pt", "Pt", "Sn", "Sn", "Sn", "Pt", "Pt", "Pt", "Pt", "Pt", "Pt", "Pt", "Pt", "Pt", "Sn", "Sn", "Sn", "Pt", "Pt", "Pt", "Pt", "Pt", "Pt", "Pt", "Pt", "Pt", "Sn", "Sn", "Sn"], "positions_A": [[-6.307, -2.949, 19.718], [-4.566, -1.801, 21.04], [-8.175, 0.436, 19.441], [-6.364, 1.174, 21.17], [-4.723, 0.248, 19.547], [-2.897, 1.268, 20.92], [-6.355, 3.366, 20.147], [-4.429, 4.39, 21.174], [-0.895, 0.298, 19.748], [0.684, 1.334, 21.345], [-2.862, 3.238, 19.4], [-1.113, 4.402, 20.72], [-4.606, 6.372, 19.697], [-2.775, 7.451, 21.02], [-0.107, 0.054, 17.365], [-3.618, 4.129, 17.192], [-5.341, -0.957, 17.234], [-2.622, 6.615, 17.273], [-4.475, 1.537, 17.255], [-6.209, -3.563, 17.33], [-7.13, 1.081, 17.182], [-1.778, 2.138, 17.325], [-3.49, -3.016, 17.302], [-2.663, -0.493, 16.939], [-6.284, 3.626, 17.228], [-0.851, 4.619, 16.91], [-5.932, 2.055, 14.68], [-0.593, 3.082, 14.68], [-2.373, -2.055, 14.68], [-6.822, -0.514, 14.68], [-1.483, 0.514, 14.68], [-5.042, 4.624, 14.68], [-4.153, 0.0, 14.68], [-7.712, 4.11, 14.68], [-2.373, 5.138, 14.68], [-8.602, 1.541, 14.835], [-3.263, 2.569, 14.835], [-5.042, -2.569, 14.835], [-2.966, 1.028, 12.288], [-6.526, 5.138, 12.288], [-8.305, 0.0, 12.288], [-3.856, -1.541, 12.288], [-7.415, 2.569, 12.288], [-2.076, 3.596, 12.288], [-2.966, 8.22, 12.288], [-4.746, 3.082, 12.288], [-6.526, -2.055, 12.288], [-5.636, 0.514, 12.242], [-7.415, -4.624, 12.242], [-3.856, 5.651, 12.242], [-1.78, 9.248, 9.892], [-3.559, 4.11, 9.892], [-5.339, -1.028, 9.892], [-2.67, 6.679, 9.892], [-4.449, 1.541, 9.892], [-6.229, -3.596, 9.892], [-7.119, 1.028, 9.892], [-1.78, 2.055, 9.892], [-3.559, -3.082, 9.892], [-2.67, -0.514, 9.815], [-6.229, 3.596, 9.815], [-0.89, 4.624, 9.815], [-5.932, 2.055, 7.514], [-0.593, 3.082, 7.514], [-2.373, -2.055, 7.514], [-6.822, -0.514, 7.514], [-1.483, 0.514, 7.514], [-5.042, 4.624, 7.514], [-4.153, 0.0, 7.514], [-5.932, -5.138, 7.514], [-2.373, 5.138, 7.514], [-1.483, 7.706, 7.086], [-3.263, 2.569, 7.086], [-5.042, -2.569, 7.086]]}}], "notes_on_the_results": {"notes": ["in the first cell, the atoms of the sheet's lowest plane lie from 2.18 to 2.91 Å over the contact's top plane, and the barriers are means over places that differ by up to 0.20 eV", "in the second cell, the atoms of the sheet's lowest plane lie from 2.19 to 2.94 Å over the contact's top plane, and the barriers are means over places that differ by up to 0.17 eV", "the sheet is chemically bound, by over 1 J/m², so mixed states may lie in its gap, and the barriers only say where the free sheet's edges would lie"]}, "run_times": ["starting structure from the learned potential PET-MAD, 2 runs (62 to 74 atoms): 53 to 72 s each on 16 vCPUs (AMD EPYC).", "r²SCAN+rVV10 relaxation in our DFT code, 2 runs (62 to 74 atoms): 386 to 622 s each on 16 vCPUs (AMD EPYC).", "r²SCAN+rVV10 single point in our DFT code (62 atoms): 319 s on 16 vCPUs (Intel Xeon).", "r²SCAN+rVV10 single points on the whole and its two parts in our DFT code, 2 runs (62 to 74 atoms): 147 to 345 s each on 16 vCPUs (AMD EPYC, Intel Xeon).", "r²SCAN+rVV10 single point in our DFT code (74 atoms): 225 s on 60 vCPUs (AMD EPYC)."]}